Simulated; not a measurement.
{"formula": "ReSe2Cl12", "space_group": "Fdd2", "property": "orbital make-up of the electronic states", "method": {"name": "r²SCAN+rVV10, with Löwdin's projections of the states", "program": "our DFT code", "known_error": "In our tests on 61 crystals, our DFT code and VASP agreed within 0.05 eV on a centre and 1 point on a share nine times in ten, but another choice of orbitals often changes a share by 10 to 60% of itself, and typically moves a centre by 0.1 eV, or by 0.3 for an early metal's d and 0.7 for a metal's p."}, "notes": ["Our DFT code projects the states on free atoms' orbitals, made orthogonal by Löwdin's method, and our own script averages over energy, so counts and shares are approximate.", "A shell's centre is the mean energy of the middle 80% of its filled states, over all its element's atoms, and its marks are the means around their 10% and 90% points. Its count includes its share of the bonds, so a formally empty shell has one too.", "Energies are from the valence-band top, and states are counted down to −12 eV, or −17 for Se 4p and Cl 3p. A shell may have gaps between its marks, so its centre is a mean and needn't be a level. Weight in a distant band can pull a mark far out, and the centre too.", "The shares of the highest filled and the lowest empty state are means over any states that are degenerate with them. Those within 0.3 eV can differ, since a flatter band nearby can outweigh that state.", "The rest of the states lies in shells that aren't named, such as most elements' outer s, or in no orbital, as between the atoms. Most metals' empty p shells aren't projected on, so their neighbours' counts and shares take in part of that weight.", "These states are calculated without spin–orbit coupling, which would split Re 5d and Se 4p.", "The remaining notes are on the crystal's structure and ground state.", "Without a U, the gap in r²SCAN+rVV10 of a compound with moments on an open d shell can be several times too narrow.", "With spin–orbit coupling a gap in r²SCAN+rVV10 is usually too narrow, so it needn't be nearer the real one than the gap without.", "The magnetic orders were compared without spin–orbit coupling, which is strong on Re, and can change which is lowest.", "r²SCAN+rVV10 can choose the wrong magnetic order, or give one to a crystal that really has none."], "caution": "The crystal's structure or ground state is in some doubt; see the notes after the results.", "values": {"filled_shells": {"Re 5d": {"electrons_per_atom": 5.0, "centre_eV": -2.98, "lower_mark_eV": -4.9, "upper_mark_eV": 0.0}, "Se 4p": {"electrons_per_atom": 3.0, "centre_eV": null, "lower_mark_eV": null, "upper_mark_eV": -4.6}, "Cl 3p": {"electrons_per_atom": 5.2, "centre_eV": -2.97, "lower_mark_eV": -5.7, "upper_mark_eV": -1.6}}, "shares_within_0.3_eV_of_the_valence_band_top_percent": {"Re 5d": 50, "Cl 3p": 46, "Se 4p": 1, "the rest": 3}, "shares_within_0.3_eV_of_the_conduction_band_bottom_percent": {"Re 5d": 45, "Cl 3p": 30, "Se 4p": 19, "the rest": 7}, "shares_of_the_highest_filled_state_percent": {"Re 5d": 51, "Cl 3p": 47, "the rest": 2}, "shares_of_the_lowest_empty_state_percent": {"Re 5d": 46, "Cl 3p": 28, "Se 4p": 19, "the rest": 7}}, "structure": {"cell": {"a": 11.461, "b": 12.486, "c": 21.237}, "sites": [["Re", "8a", 0, 0, 0], ["Se", "16b", 0.0083, 0.2211, 0.5831], ["Cl", "16b", 0.1152, 0.1655, 0.5043], ["Cl", "16b", 0.1184, 0.1545, 0.9995], ["Cl", "16b", 0.1216, 0.1609, 0.6587], ["Cl", "16b", 0.1184, 0.4236, 0.5795], ["Cl", "16b", 0.1211, 0.4065, 0.0796], ["Cl", "16b", 0.1203, 0.4195, 0.4237]], "relaxed_in": "r²SCAN+rVV10", "starting_structure": "a measured one from the Crystallography Open Database"}, "ground_state": {"method": "r²SCAN+rVV10", "program": "our DFT code", "energy_above_hull_meV_per_atom": 0, "magnetic_order": "antiferromagnetic"}, "notes_on_the_results": {"notes": ["Part of Se 4p lies far down, among the s bands, which pull its lower mark down to −15.2 eV, and can pull its centre too, which comes out at −7.09 eV, so neither is given as a value.", "The remaining notes are on the crystal's structure and ground state.", "The ground state's band edges weren't searched for again with spin–orbit coupling, so its gap with that may be too wide."]}, "run_times": {"this_property": ["Our DFT code, r²SCAN+rVV10 single point with density of states (30 atoms, 4×4×4 k-mesh, 7×7×7 k-mesh for the density of states, spin-polarised): 7.3 min on 16 vCPUs (AMD EPYC)."]}}